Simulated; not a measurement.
{"series": "Core levels of the products of the adsorption of the methylaluminium chlorides on amorphous SiO₂ with 4.1 F per nm²", "what_changes": "the number of Cl", "about": "These values are gathered from the members' own records, and the series may have further members that aren't given here. A pair of members is compared in the methods that have both. The methods disagree on it if two put it in opposite orders, each by more than any stated margin, and it's otherwise too close to tell if one is within that margin. Signs are counted likewise. A percentage is null where the mean size is within the margin. Agreement between methods doesn't show that they're right.", "quantities": [{"quantity": "Al 2p3/2 binding energy from the clean face's vacuum level, in eV", "methods_and_checks": ["Plane-wave PAW DFT in VASP 6.6.1, as the difference of total energies with and without a core hole, corrected on a surface for the hole's periodic images. Each functional takes the same structure, which r²SCAN+rVV10 in our DFT code relaxed, mostly from a learned potential's proposal. Each element's binding energies are tied to one measured line, so the functionals' agreement on their size shows little, and it's their changes between members that test them. The runs have a frozen core, and on our test molecules r²SCAN's 2p shifts of Al, Si, P and S were on average 6 to 7% larger than all-electron PySCF's, by up to 0.6 eV, and some metals' were off by as large a share or more. A small shift whose initial- and final-state parts nearly cancel can be off by a larger one. A member with unlike atoms of an element gives the sort that its note names. Unless the quantity names an element, that atom can be of another element from one member to the next, as the one that binds comes first. Outside metals each face has its own zero, its vacuum level, so a change of binding energy between faces includes that of their potentials, and spectra wouldn't show it as it stands. Members can differ in their site and coverage, and their own records have the known errors."], "members": [{"member": "AlMe3", "note": "2p3/2 of Al in C2H6Al, bonded to 2 C, and to O and F of the surface; its sort is unchecked against measurements", "r²SCAN": 79.87, "HSE06": 79.85, "PBEsol": 79.74}, {"member": "AlMe2Cl", "note": "2p3/2 of Al in CH3AlCl, bonded to C and Cl, and to 2 O of the surface; its sort is unchecked against measurements", "r²SCAN": 80.41, "HSE06": 80.4, "PBEsol": 80.22}], "agreement": {"margin": 0.1, "all methods": {"on_each_member's_sign": {"agree": 2, "disagree": 0}, "on_each_pair's_order": {"agree": 1, "disagree": 0}}, "HSE06 against r²SCAN": {"on_each_member's_sign": {"agree": 2, "disagree": 0}, "on_each_pair's_order": {"agree": 1, "disagree": 0}, "mean_difference": -0.015, "mean_absolute_difference_as_percent_of_the_mean_size": 0.0, "mean_absolute_difference_in_changes_between_members_as_percent_of_their_mean_size": 1.9}, "PBEsol against r²SCAN": {"on_each_member's_sign": {"agree": 2, "disagree": 0}, "on_each_pair's_order": {"agree": 1, "disagree": 0}, "mean_difference": -0.16, "mean_absolute_difference_as_percent_of_the_mean_size": 0.2, "mean_absolute_difference_in_changes_between_members_as_percent_of_their_mean_size": 11.1}}}, {"quantity": "shift of the named atom's line from the free molecule's, in eV", "methods_and_checks": ["Plane-wave PAW DFT in VASP 6.6.1, as the difference of total energies with and without a core hole, corrected on a surface for the hole's periodic images. Each functional takes the same structure, which r²SCAN+rVV10 in our DFT code relaxed, mostly from a learned potential's proposal. Each element's binding energies are tied to one measured line, so the functionals' agreement on their size shows little, and it's their changes between members that test them. The runs have a frozen core, and on our test molecules r²SCAN's 2p shifts of Al, Si, P and S were on average 6 to 7% larger than all-electron PySCF's, by up to 0.6 eV, and some metals' were off by as large a share or more. A small shift whose initial- and final-state parts nearly cancel can be off by a larger one. A member with unlike atoms of an element gives the sort that its note names. Unless the quantity names an element, that atom can be of another element from one member to the next, as the one that binds comes first. Outside metals each face has its own zero, its vacuum level, so a change of binding energy between faces includes that of their potentials, and spectra wouldn't show it as it stands. Members can differ in their site and coverage, and their own records have the known errors."], "members": [{"member": "AlMe3", "note": "2p3/2 of Al in C2H6Al, bonded to 2 C, and to O and F of the surface; counted from free AlMe3's Al bonded to 3 C; its sort is unchecked against measurements", "r²SCAN": 0.53, "HSE06": 0.55, "PBEsol": 0.42}, {"member": "AlMe2Cl", "note": "2p3/2 of Al in CH3AlCl, bonded to C and Cl, and to 2 O of the surface; counted from free AlMe2Cl's Al bonded to 2 C and Cl; its sort is unchecked against measurements", "r²SCAN": -0.04, "HSE06": -0.03, "PBEsol": -0.15}], "agreement": {"margin": 0.1, "all methods": {"on_each_member's_sign": {"agree": 1, "disagree": 0, "too_close_to_tell": 1}, "on_each_pair's_order": {"agree": 1, "disagree": 0}}, "HSE06 against r²SCAN": {"on_each_member's_sign": {"agree": 1, "disagree": 0, "too_close_to_tell": 1}, "on_each_pair's_order": {"agree": 1, "disagree": 0}, "mean_difference": 0.015, "mean_absolute_difference_as_percent_of_the_mean_size": 5.3, "mean_absolute_difference_in_changes_between_members_as_percent_of_their_mean_size": 1.8}, "PBEsol against r²SCAN": {"on_each_member's_sign": {"agree": 1, "disagree": 0, "too_close_to_tell": 1}, "on_each_pair's_order": {"agree": 1, "disagree": 0}, "mean_difference": -0.11, "mean_absolute_difference_as_percent_of_the_mean_size": 38.6, "mean_absolute_difference_in_changes_between_members_as_percent_of_their_mean_size": 0.0}}}, {"quantity": "C 1s binding energy from the clean face's vacuum level, in eV", "methods_and_checks": ["Plane-wave PAW DFT in VASP 6.6.1, as the difference of total energies with and without a core hole, corrected on a surface for the hole's periodic images. Each functional takes the same structure, which r²SCAN+rVV10 in our DFT code relaxed, mostly from a learned potential's proposal. Each element's binding energies are tied to one measured line, so the functionals' agreement on their size shows little, and it's their changes between members that test them. The runs have a frozen core, and on our test molecules r²SCAN's 2p shifts of Al, Si, P and S were on average 6 to 7% larger than all-electron PySCF's, by up to 0.6 eV, and some metals' were off by as large a share or more. A small shift whose initial- and final-state parts nearly cancel can be off by a larger one. A member with unlike atoms of an element gives the sort that its note names. Unless the quantity names an element, that atom can be of another element from one member to the next, as the one that binds comes first. Outside metals each face has its own zero, its vacuum level, so a change of binding energy between faces includes that of their potentials, and spectra wouldn't show it as it stands. Members can differ in their site and coverage, and their own records have the known errors."], "members": [{"member": "AlMe3", "note": "1s of C in CH3, bonded to 3 H, and to Si of the surface; its sort is unchecked against measurements", "r²SCAN": 290.48, "HSE06": 290.54, "PBEsol": 290.5}, {"member": "AlMe2Cl", "note": "1s of C in CH3, bonded to 3 H, and to Si of the surface; its sort is unchecked against measurements", "r²SCAN": 290.53, "HSE06": 290.59, "PBEsol": 290.55}], "agreement": {"margin": 0.1, "all methods": {"on_each_member's_sign": {"agree": 2, "disagree": 0}, "on_each_pair's_order": {"agree": 0, "disagree": 0, "too_close_to_tell": 1}}, "HSE06 against r²SCAN": {"on_each_member's_sign": {"agree": 2, "disagree": 0}, "on_each_pair's_order": {"agree": 0, "disagree": 0, "too_close_to_tell": 1}, "mean_difference": 0.06, "mean_absolute_difference_as_percent_of_the_mean_size": 0.0, "mean_absolute_difference_in_changes_between_members_as_percent_of_their_mean_size": null}, "PBEsol against r²SCAN": {"on_each_member's_sign": {"agree": 2, "disagree": 0}, "on_each_pair's_order": {"agree": 0, "disagree": 0, "too_close_to_tell": 1}, "mean_difference": 0.02, "mean_absolute_difference_as_percent_of_the_mean_size": 0.0, "mean_absolute_difference_in_changes_between_members_as_percent_of_their_mean_size": null}}}, {"quantity": "shift from the substrate's own line, of a surface atom that the species has changed, in eV", "methods_and_checks": ["Plane-wave PAW DFT in VASP 6.6.1, as the difference of total energies with and without a core hole, corrected on a surface for the hole's periodic images. Each functional takes the same structure, which r²SCAN+rVV10 in our DFT code relaxed, mostly from a learned potential's proposal. Each element's binding energies are tied to one measured line, so the functionals' agreement on their size shows little, and it's their changes between members that test them. The runs have a frozen core, and on our test molecules r²SCAN's 2p shifts of Al, Si, P and S were on average 6 to 7% larger than all-electron PySCF's, by up to 0.6 eV, and some metals' were off by as large a share or more. A small shift whose initial- and final-state parts nearly cancel can be off by a larger one. A member with unlike atoms of an element gives the sort that its note names. Unless the quantity names an element, that atom can be of another element from one member to the next, as the one that binds comes first. Outside metals each face has its own zero, its vacuum level, so a change of binding energy between faces includes that of their potentials, and spectra wouldn't show it as it stands. Members can differ in their site and coverage, and their own records have the known errors."], "members": [{"member": "AlMe3", "note": "2p3/2 of surface Si bonded to F and 2 O, and to C of the species; its sort is unchecked against measurements", "r²SCAN": -0.64, "HSE06": -0.64, "PBEsol": -0.6}, {"member": "AlMe2Cl", "note": "1s of surface O bonded to Si, and to Al of the species; its sort is unchecked against measurements", "r²SCAN": -1.43, "HSE06": -1.45, "PBEsol": -1.4}], "agreement": {"margin": 0.1, "all methods": {"on_each_member's_sign": {"agree": 2, "disagree": 0}, "on_each_pair's_order": {"agree": 1, "disagree": 0}}, "HSE06 against r²SCAN": {"on_each_member's_sign": {"agree": 2, "disagree": 0}, "on_each_pair's_order": {"agree": 1, "disagree": 0}, "mean_difference": -0.01, "mean_absolute_difference_as_percent_of_the_mean_size": 1.0, "mean_absolute_difference_in_changes_between_members_as_percent_of_their_mean_size": 2.5}, "PBEsol against r²SCAN": {"on_each_member's_sign": {"agree": 2, "disagree": 0}, "on_each_pair's_order": {"agree": 1, "disagree": 0}, "mean_difference": 0.035, "mean_absolute_difference_as_percent_of_the_mean_size": 3.4, "mean_absolute_difference_in_changes_between_members_as_percent_of_their_mean_size": 1.3}}}]}